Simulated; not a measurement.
{"subject": "Segregation of P to the coincidence interface of Ru(0001) with Ti-terminated TiN(111)", "series": ["Guests at the coincidence interface of Ru(0001) with Ti-terminated TiN(111), in which the guest changes", "P at the interfaces of Ru (hcp), in which the other material or the faces that meet changes"], "method": "Plane-wave PAW r²SCAN, at a cutoff of 510 eV, with no spin–orbit coupling, zero-point energy or entropy. The periodic cell has 187 sites and one guest for every 1.01 nm² of the interface, 10.8 Å from its images. Its size is fixed, and its second interface, whose atoms are held, is 12.9 Å away across the Ru. The learned potential PET-MAD proposed forms at the interface from 72 starts. r²SCAN relaxed 8 of those forms, mostly the likeliest to be lowest. The perfect crystal, in a cell of 96 sites, was searched likewise. The starts had the guest both on sites and in holes, and an atom that it replaces goes to the perfect crystal. A guest beside a vacancy wasn't tried, and a large one may lie lower there. Nor was it tried on the sites of the TiN or inside that, where it may lie lower. Relaxations ran to 0.015 eV/Å, looser than the program's default, on 4 k-points with a Gaussian smearing of 0.25 eV. Each energy is a single point on 25 k-points, at a smearing of 0.15 eV, with a search for lower electronic states, extrapolated to no smearing. In those the program solves a few k-points and interpolates to the rest, which isn't its default, and the search's trials take a coarser mesh. The other cells' meshes are about as dense. The other methods are such single points on r²SCAN's lowest structures, scaled to their own volume of Ru: PBEsol (480 eV, lengths × 0.9954) and RPBE (480 eV, lengths × 1.0116). Neighbours are an element's atoms up to 1.25 times as far as its nearest. A segregation energy is a form's energy less that of the guest's lowest form in the perfect crystal, so a negative one means that the interface binds it. Whether the guest would dissolve or precipitate isn't tested.", "known_errors": "In our tests on 6 cases at interfaces, twice the area moved the lowest segregation energy by 0.04 eV on average (8% of the mean size, and at most 0.11 eV), and the change in the work of separation by 0.07 eV on average (8% of the mean size, and at most 0.18 eV). Harder searches on other potentials found a form over 0.05 eV lower, in the bulk or at the interface, in none of 20 random cases, and on the faces in 4 of 20. None of those tests had a compound wire or SiO2. ", "lab_check": "Too few measurements could be compared to pass or fail our segregation energies at interfaces. Against the only one, a loosely measured enthalpy at Al's interface with Al₂O₃, r²SCAN bound the guest too weakly, by 57% of the measured size.", "clean_interface": {"method": "r²SCAN", "surface_cells_of_wire_and_partner": [16, 13], "angle_between_their_shortest_lattice_vectors_deg": 13.9, "wire_strain_percent": 0, "partner_principal_strains_percent": [0.3, 0.3], "wire_thickness_A": 12.9, "partner_thickness_A": 9.5, "wire_atoms_in_a_full_layer": 16, "wire_atoms_added_at_the_interface": 0, "wires_outer_layers": [{"atoms": 16, "spacing_from_the_partners_first_layer_A": 2.24}], "pairs_across_the_interface": {"Ru-N": {"shortest_A": 3.45}, "Ru-Ti": {"shortest_A": 2.41, "within_3.67_A": {"pairs_per_nm2": 53.3, "mean_A": 2.99}}}, "work_of_separation_J_m2": 5.19, "work_of_parting_one_layer_within_the_wire_J_m2": 4.95, "found_by": "learned potentials' searches over translations and the number of the wire's atoms, with the lowest forms relaxed in r²SCAN. The orientation and termination were chosen, and the interface was kept sharp."}, "in_the_perfect_crystal": [{"form": "in place of Ru", "r²SCAN": {"site_without_the_guest": {"neighbours": "12 Ru at a mean 2.67 Å", "Voronoi_volume_A3": 13.5}, "guest_to_neighbours_A": {"Ru": [2.63, 2.63, 2.63, 2.63, 2.63, 2.64, 2.71, 2.71, 2.72, 2.72, 2.72, 2.72]}, "guest_Voronoi_volume_A3": 13.5, "largest_move_of_the_host_A": 0.02, "guest_Bader_charge_e": -0.37}}], "at_the_interface": [{"form": "in place of Ru, 1.2 Å from the plane", "such_places_per_nm2": 2.96, "r²SCAN": {"site_without_the_guest": {"neighbours": "1 Ti at a mean 2.41 Å and 9 Ru at a mean 2.66 Å", "Voronoi_volume_A3": 14.1}, "guest_to_neighbours_A": {"Ru": [2.38, 2.38, 2.44, 2.58, 2.69, 2.7, 2.75, 2.78, 2.8], "Ti": [2.45]}, "guest_Voronoi_volume_A3": 13.2, "largest_move_of_the_host_A": 0.22, "guest_Bader_charge_e": -0.54, "segregation_energy_eV": -1.39}}, {"form": "in place of Ru, 1.1 Å from the plane", "such_places_per_nm2": 2.96, "r²SCAN": {"site_without_the_guest": {"neighbours": "1 Ti at a mean 2.45 Å and 9 Ru at a mean 2.70 Å", "Voronoi_volume_A3": 14.2}, "guest_off_that_site_A": 0.32, "guest_to_neighbours_A": {"Ru": [2.4, 2.47, 2.49, 2.58, 2.66, 2.76, 2.95, 3.0], "Ti": [2.54, 2.9, 2.97]}, "guest_Voronoi_volume_A3": 13.9, "largest_move_of_the_host_A": 0.3, "guest_Bader_charge_e": -0.7, "segregation_energy_eV": -0.93}}, {"form": "in place of Ru, 1.1 Å from the plane (the roomiest site)", "such_places_per_nm2": 2.96, "r²SCAN": {"site_without_the_guest": {"neighbours": "2 Ti at a mean 2.71 Å, 9 Ru at a mean 2.69 Å and 3 N at a mean 3.95 Å", "Voronoi_volume_A3": 14.3}, "guest_to_neighbours_A": {"Ru": [2.41, 2.44, 2.44, 2.49, 2.62, 2.7, 2.83, 2.87, 2.95], "Ti": [2.65, 3.0, 3.29]}, "guest_Voronoi_volume_A3": 13.5, "largest_move_of_the_host_A": 0.46, "guest_Bader_charge_e": -0.57, "segregation_energy_eV": -0.92}}, {"form": "in place of Ru, 1.1 Å from the plane", "such_places_per_nm2": 2.96, "r²SCAN": {"site_without_the_guest": {"neighbours": "2 Ti at a mean 2.71 Å, 9 Ru at a mean 2.69 Å and 3 N at a mean 3.97 Å", "Voronoi_volume_A3": 14.2}, "guest_to_neighbours_A": {"Ru": [2.49, 2.5, 2.5, 2.55, 2.65, 2.68, 2.79, 2.83, 2.97], "Ti": [2.63, 2.94]}, "guest_Voronoi_volume_A3": 14.0, "largest_move_of_the_host_A": 0.2, "guest_Bader_charge_e": -0.61, "segregation_energy_eV": -0.88}}, {"form": "in place of Ru, 1.1 Å from the plane", "such_places_per_nm2": 2.96, "r²SCAN": {"site_without_the_guest": {"neighbours": "9 Ru at a mean 2.70 Å, 3 Ti at a mean 2.80 Å and 3 N at a mean 3.81 Å", "Voronoi_volume_A3": 14.2}, "guest_to_neighbours_A": {"Ru": [2.54, 2.54, 2.55, 2.55, 2.64, 2.86, 2.86, 2.97, 3.04], "Ti": [2.67, 2.74, 2.88]}, "guest_Voronoi_volume_A3": 14.2, "largest_move_of_the_host_A": 0.08, "guest_Bader_charge_e": -0.76, "segregation_energy_eV": -0.87}}, {"form": "in place of Ru, 1.1 Å from the plane", "such_places_per_nm2": 0.99, "r²SCAN": {"site_without_the_guest": {"neighbours": "9 Ru at a mean 2.67 Å, 3 Ti at a mean 2.83 Å and 1 N at a mean 3.45 Å", "Voronoi_volume_A3": 14.0}, "guest_to_neighbours_A": {"Ru": [2.51, 2.51, 2.52, 2.59, 2.59, 2.59, 2.87, 2.88, 2.88], "Ti": [2.84, 2.84, 2.84]}, "guest_Voronoi_volume_A3": 13.7, "largest_move_of_the_host_A": 0.16, "guest_Bader_charge_e": -0.64, "segregation_energy_eV": -0.8}}, {"form": "in place of Ru, 3.3 Å from the plane (the tightest site)", "such_places_per_nm2": 2.96, "r²SCAN": {"site_without_the_guest": {"neighbours": "12 Ru at a mean 2.66 Å", "Voronoi_volume_A3": 13.3}, "guest_to_neighbours_A": {"Ru": [2.46, 2.5, 2.54, 2.55, 2.56, 2.63, 2.64, 2.72, 2.73, 2.83, 2.89, 2.95]}, "guest_Voronoi_volume_A3": 13.2, "largest_move_of_the_host_A": 0.22, "guest_Bader_charge_e": -0.33, "segregation_energy_eV": -0.3}}], "lowest_form": {"segregation_energy_eV": {"r²SCAN": -1.39, "PBEsol": -1.34, "RPBE": -1.31}, "agreement": "The methods agree on the sign. In r²SCAN, PBEsol and RPBE the interface binds the guest. They span 0.08 eV, or 6% of the largest."}, "cohesion": {"method": "The cell is parted between its two materials by 13 Å of vacuum, with a dipole correction, and relaxed. The change in the work of separation is the guest's energy on the faces less that in its lowest form at the interface (Rice and Wang's measure), so a positive one strengthens it and a negative one embrittles it. This is ideal brittle parting, with no plasticity, and it matters only as far as the guest gathers there. r²SCAN relaxed 4 of the potential's forms on the faces. The two materials stay joined at the cell's second interface.", "lab_check": "This sort missed its lab check, of the sign of a guest's effect on adhesion. With the guest in the lowest form that counted on either face, r²SCAN (in some cases r²SCAN+rVV10) had the right sign in 12 of 13 cases where it lowers a measured adhesion, and in 6 of 11 where it raises one (3 of 11 before we found values on oxides' faces unsound, and stopped counting them). With the guest kept on the wire's face those were 9 of 13 and 9 of 11. Most of the measurements are loose, and a bare face can be far more reactive than a real one.", "doubts": ["Some of these results are doubtful; see the notes after them."], "with_the_guest_on_the_face_of_the_wire": {"form": "added, 1.6 Å beyond the outermost plane of the face of Ru", "r²SCAN": {"guest_to_neighbours_A": {"Ru": [2.29, 2.29, 2.29]}, "largest_move_of_the_host_A": 0.15, "guest_Bader_charge_e": -0.2, "change_in_work_function_eV": 0.06, "segregation_energy_eV": -2.64}, "change_in_work_of_separation_eV_per_guest": {"r²SCAN": -1.25, "PBEsol": -1.04, "RPBE": -1.18}, "at_this_coverage": {"r²SCAN": {"J_m2": -0.2, "percent_of_the_clean_work": -3.8}}, "agreement": "The methods agree on the sign. In r²SCAN, PBEsol and RPBE it lowers the work of separation of the interface. They span 0.21 eV, or 17% of the largest."}, "with_the_guest_on_the_face_of_the_other_material": {"form": "added, 1.8 Å beyond the outermost plane of the face of TiN", "r²SCAN": {"guest_to_neighbours_A": {"Ti": [2.44, 2.44, 2.44]}, "largest_move_of_the_host_A": 0.04, "guest_Bader_charge_e": -1.34, "change_in_work_function_eV": 0.22, "segregation_energy_eV": -2.56}, "change_in_work_of_separation_eV_per_guest": {"r²SCAN": -1.17, "PBEsol": -0.96, "RPBE": -1.23}, "at_this_coverage": {"r²SCAN": {"J_m2": -0.18, "percent_of_the_clean_work": -3.6}}, "agreement": "The methods agree on the sign. In r²SCAN, PBEsol and RPBE it lowers the work of this parting, which isn't the easiest. They span 0.27 eV, or 22% of the largest."}, "notes_on_the_results": {"doubts": ["In r²SCAN, PBEsol and RPBE, on the faces, the cell without the guest is magnetic, and the guest can change its moments.", "The clean Ru parts more easily within itself, so this isn't where the joint would break, and its own atoms may also gain by staying on the other face."]}}, "structure": {"about": "The lowest form at the interface, relaxed in r²SCAN, in Å, from the guest outwards. The interface is normal to z.", "cell": [[10.817, 0.0, 0.0], [-5.409, 9.368, 0.0], [5.409, -3.123, 22.366]], "atoms": "P 0.00 0.00 0.00; Ru -1.32 -0.81 -1.81; Ru 0.05 1.57 -1.79; Ru 1.40 -0.81 -1.82; Ti 0.15 -0.36 2.42; Ru -2.54 0.02 0.43; Ru 1.28 -2.34 0.37; Ru 1.46 2.24 0.35; Ru -1.24 2.43 0.41; Ru 2.77 -0.10 0.30; Ru -1.39 -2.40 0.38; Ru -2.63 1.57 -1.75; Ru 0.02 -3.16 -1.76; Ru 2.78 1.52 -1.79; Ti -2.01 1.82 2.62; Ti 0.88 2.62 2.64; Ru 0.04 0.00 -3.90; N -0.30 1.32 3.72; Ti -2.78 -1.09 2.62; Ti 3.10 0.48 2.61; N -1.09 -1.54 3.74; Ti -0.66 -3.25 2.59; N 1.82 -0.79 3.72; Ti 2.27 -2.48 2.59; Ru -3.98 -0.78 -1.75; Ru 1.41 3.86 -1.77; Ru -1.31 3.91 -1.77; Ru -2.66 -3.16 -1.77; Ru 2.72 -3.13 -1.77; Ru 4.12 -0.81 -1.79; Ru -3.94 2.33 0.41; Ru 4.14 2.22 0.39; Ru -2.66 0.02 -3.89; Ru -1.32 2.36 -3.90; Ru -1.31 -2.36 -3.90; Ru 4.10 -2.38 0.36; Ru 1.39 -2.36 -3.90; Ru 1.41 2.34 -3.90; Ru 2.77 0.00 -3.91; N -3.22 0.60 3.80; N 2.61 2.11 3.76; Ti -1.52 0.14 4.95; Ti 1.37 0.86 4.93; Ti 0.57 -2.00 4.94; N 1.01 -3.69 3.76; Ru 2.74 4.61 0.37; Ru 2.72 -4.65 0.39; Ru 5.47 -0.09 0.38; Ti -4.84 1.14 2.59; N -2.37 3.49 3.78; Ti 3.88 3.30 2.60; Ru -5.33 1.54 -1.75; Ru -4.01 3.89 -1.74; Ti -0.70 3.03 4.98; Ru -4.00 2.35 -3.87; N 4.72 -0.09 3.78; Ru -4.01 -2.34 -3.88; Ti 5.16 -1.76 2.63; Ru 0.05 4.69 -3.87; N -1.94 -4.39 3.79; Ru 4.10 -2.35 -3.88; Ti -2.35 -2.74 4.99; Ti 3.47 -1.30 4.97; N 0.14 -0.35 6.19; N 3.91 -2.98 3.79; Ru 0.04 1.59 -6.02; Ru 1.39 -0.77 -6.03; Ru -1.33 -0.76 -6.05; Ti -4.03 3.99 2.61; Ru 5.46 -3.14 -1.76; Ti -3.63 2.29 4.99; Ru -5.35 0.00 -3.87; Ti 2.22 3.75 4.98; Ru -2.66 4.69 -3.88; N -1.95 1.80 6.21; Ti 4.29 1.59 4.98; N 0.97 2.53 6.20; Ru -2.67 1.58 -6.05; Ru 0.04 -3.11 -6.05; Ru 2.76 1.58 -6.03; Ti 4.26 -4.66 2.58; N -2.77 -1.07 6.23; N 3.05 0.37 6.20; Ti -0.28 -4.89 4.98; Ti 2.65 -4.18 4.98; N -0.68 -3.22 6.22; N 2.23 -2.51 6.21; N -5.28 2.80 3.77; Ru -5.38 4.63 0.40; Ru 6.80 -2.36 0.36; Ru 5.53 -4.68 0.37; Ru -2.66 -3.10 -6.05; Ru -4.02 -0.77 -6.05; Ru -1.30 3.93 -6.05; Ru 2.75 -3.11 -6.05; Ru 1.41 3.94 -6.04; Ru 4.11 -0.78 -6.04; Ti -0.28 1.31 7.45; Ti -1.10 -1.55 7.46; Ti 1.82 -0.84 7.45; Ru -6.71 3.86 -1.76; N -4.86 1.09 6.23; N 3.88 3.27 6.22; Ru -6.70 2.33 -3.87; Ru -5.36 4.68 -3.87; Ru 0.02 0.05 -8.10; N 6.79 -2.26 3.81; Ti 6.37 -0.59 4.99; Ti -3.20 0.60 7.46; Ti 2.63 2.05 7.46; Ti 5.55 -3.47 4.98; Ru -5.36 1.57 -6.04; Ru -4.01 3.92 -6.05; N 5.13 -1.79 6.24; N 1.39 -5.39 6.22; Ti 0.99 -3.71 7.46; Ti -2.35 3.47 7.46; Ru 2.75 0.01 -8.11; Ru 1.42 2.39 -8.11; Ru -1.32 -2.28 -8.17; Ru 1.38 -2.31 -8.15; Ru -1.31 2.39 -8.15; Ru -2.69 0.04 -8.16; Ti 7.21 -3.91 2.63; N 5.94 -5.11 3.80; Ru 5.46 -3.11 -6.05; N 1.39 0.83 8.62; N -1.52 0.13 8.66; Ti 4.71 -0.12 7.47; N 4.30 -4.68 6.23; N 0.58 -2.02 8.65; Ti 3.89 -3.01 7.46; N -0.68 2.97 8.65; Ru -4.01 -2.31 -8.19; N -2.33 -2.73 8.70; Ru -4.02 2.37 -8.18; N 3.45 -1.34 8.66; Ru 0.07 4.71 -8.17; Ru 4.11 -2.33 -8.17; Ti -5.28 2.77 7.46; N -3.63 2.27 8.67; N 4.27 1.56 8.65; Ru -5.38 0.01 -8.16; Ru -2.65 4.71 -8.17; Ti 0.16 -0.34 9.80; Ru -6.71 3.92 -6.04; N -0.26 -4.91 8.67; N 2.66 -4.23 8.67; Ru -8.06 4.68 -3.88; Ti 1.00 2.49 9.80; Ti -1.96 1.83 9.85; Ti -2.79 -0.98 9.83; Ti 3.02 0.35 9.80; Ru 1.33 -0.71 -10.20; N 7.22 -3.94 6.24; Ru 0.08 1.67 -10.20; Ti 6.80 -2.28 7.50; Ti -0.65 -3.22 9.84; Ru -1.34 -0.62 -10.30; Ti 2.20 -2.57 9.85; Ru 2.76 1.55 -10.20; Ru 0.03 -3.04 -10.31; Ru -2.66 1.69 -10.30; N 6.34 -0.61 8.70; Ru -6.71 2.37 -8.15; Ru -5.36 4.73 -8.17; Ti 5.97 -5.17 7.47; N 5.58 -3.53 8.70; Ru -2.64 -3.03 -10.33; Ru 4.02 -0.81 -10.30; Ru 2.68 -3.10 -10.30; Ti 3.93 3.24 9.85; Ru -1.29 3.95 -10.31; Ru -4.06 -0.73 -10.33; Ti 5.06 -1.88 9.83; Ti 1.39 -5.41 9.84; Ti 5.92 1.09 9.84; Ru -4.02 3.96 -10.29; Ru -5.39 1.60 -10.31; Ti 4.31 -4.74 9.84; Ru 5.47 -3.11 -10.33; Ru -8.05 4.74 -8.16; Ti 8.89 -4.43 7.47; N 7.65 -5.66 8.66; Ru -6.66 3.92 -10.30; Ti 7.32 -4.00 9.83; Ru -9.32 3.93 -10.30"}, "run_times": ["relaxations with the learned potential PET-MAD, which propose the guest's sites, 3 runs (96 to 187 atoms): 162 to 638 s each on 16 vCPUs (AMD EPYC).", "r²SCAN relaxation, 4 runs (96 to 187 atoms): 80 to 395 s each on 8 vCPUs (AMD EPYC, Intel Xeon).", "r²SCAN single point, with a search for lower electronic states, in the DFT code, 2 runs (96 atoms): 664 to 956 s each on 8 vCPUs (AMD EPYC).", "PBEsol stresses of the perfect crystal, for its lattice, in the DFT code (2 atoms): 13 s on 16 vCPUs (AMD EPYC).", "PBEsol single point, with a search for lower electronic states, in the DFT code, 2 runs (96 atoms): 578 to 718 s each on 8 vCPUs (AMD EPYC).", "RPBE stresses of the perfect crystal, for its lattice, in the DFT code (2 atoms): 13 s on 16 vCPUs (AMD EPYC).", "RPBE single point, with a search for lower electronic states, in the DFT code, 2 runs (96 atoms): 581 to 588 s each on 8 vCPUs (AMD EPYC).", "r²SCAN relaxation, 11 runs (187 to 188 atoms): 414 to 918 s each on 16 vCPUs (AMD EPYC, Intel Xeon).", "r²SCAN single point, with a search for lower electronic states, in the DFT code, 5 runs (187 to 188 atoms): 74 to 123 s each on one H200.", "r²SCAN single point, with a search for lower electronic states, in the DFT code, 6 runs (187 atoms): 1,395 to 2,528 s each on 16 vCPUs (AMD EPYC, Intel Xeon).", "r²SCAN single point, with a search for lower electronic states, in the DFT code, in which at least one calculation stopped for want of memory (187 atoms): 2,033 s on 16 vCPUs (AMD EPYC).", "PBEsol single point, with a search for lower electronic states, in the DFT code, 4 runs (187 to 188 atoms): 42 to 73 s each on one H200.", "RPBE single point, with a search for lower electronic states, in the DFT code, 3 runs (187 to 188 atoms): 39 to 41 s each on one H200.", "RPBE single point, with a search for lower electronic states, in the DFT code, 2 runs (187 atoms): 42 to 76 s each on one H100.", "r²SCAN relaxation, 4 runs (187 to 188 atoms): 45 to 58 s each on one H200.", "r²SCAN relaxation, in which at least one calculation stopped for want of memory, 2 runs: 636 to 1,585 s each on 16 vCPUs (AMD EPYC, Intel Xeon).", "r²SCAN relaxation, 2 runs (188 atoms): 1,778 to 1,781 s each on 32 vCPUs (AMD EPYC, AMD EPYC 9755).", "r²SCAN single point, with a search for lower electronic states, in the DFT code (188 atoms): 3,147 s on 32 vCPUs (AMD EPYC).", "PBEsol single point, with a search for lower electronic states, in the DFT code (187 atoms): 51 s on one H100.", "PBEsol single point, with a search for lower electronic states, in the DFT code (188 atoms): 2,451 s on 32 vCPUs (Intel Xeon).", "RPBE single point, with a search for lower electronic states, in the DFT code (188 atoms): 1,570 s on 32 vCPUs (Intel Xeon)."]}